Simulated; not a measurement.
{"formula": "BiS2", "space_group": "C2/m", "property": "point defect", "of": {"defect": "Cl on S's site", "site": ["S", "4i", 0.1565, 0, 0.8409]}, "method": {"name": "HSE06 supercell at one k-point, with the atoms held where r²SCAN+rVV10 left them after a search in PBEsol, and corrected for its size", "program": "VASP 6.6.1, with our DFT code for the band gap and the permittivities, and pydefect 0.10.1 for the correction", "known_error": "Twenty donors' levels were 0.13 eV from measured ones on average, but the eight deeper than 0.1 eV were 0.3 off and the worst 1.2."}, "notes": ["Charges from +1 to −1 were calculated, in a supercell of 48 atoms whose images lie 10.0 Å apart. There, at one mean-value k-point, away from Γ, VASP relaxed 13 defect structures with PBEsol, and then, with r²SCAN+rVV10, the best at each charge that the defect held. A relaxation stops, often at its first step in the second functional, once it is predicted to gain under 4 meV more in the first or 8 meV in the second, and that gain is counted. One that runs out of steps may have up to 50 meV left. The size correction (after Kumagai and Oba) uses a static permittivity of 18 to 112 by axis. Of three sites it is on the one that is lowest at a charge of +1, by 0.88 and 1.04 eV in PBEsol. Its other charges were started only there, and on another site its levels may differ. Of the four sites that S has, only three were calculated.", "Only the nearest neighbours are listed, so longer bonds may be left out.", "The remaining notes are on the crystal's structure and ground state.", "Without spin–orbit coupling, the gap in r²SCAN+rVV10 of a compound of Pb, Bi or Po can be far wider than the real one, as it is in PbTe and Bi₂Te₃.", "With spin–orbit coupling a gap in r²SCAN+rVV10 is usually too narrow, so it needn't be nearer the real one than the gap without."], "structure": {"cell": {"a": 15.835, "b": 4.021, "c": 11.403, "beta": 127.46}, "sites": [["Bi", "4i", 0.1053, 0, 0.3844], ["Bi", "4i", 0.203, 0, 0.1047], ["S", "4i", 0.1565, 0, 0.8409], ["S", "4i", 0.2866, 0, 0.6509], ["S", "4i", 0.4229, 0, 0.4653], ["S", "4i", 0.4642, 0, 0.052]], "relaxed_in": "r²SCAN+rVV10", "starting_structure": "a calculated one from the Materials Project"}, "values": {"host_band_gap_eV": 1.69, "stable_charges": [1, -1], "transition_levels": [{"charges": "+1/-1", "above_valence_band_eV": 1.29, "below_conduction_band_eV": 0.4}]}, "ground_state": {"method": "r²SCAN+rVV10", "program": "our DFT code", "energy_above_hull_meV_per_atom": 11, "magnetic_order": "none"}, "notes_on_the_results": {"notes": ["VASP then ran HSE06 on four of the defect's structures and on the perfect cell, with the atoms held. Those are the states that were stable in r²SCAN or might become so, and the hybrid hasn't tested any other charge. The valence-band top is the perfect cell's highest level, moved by r²SCAN's step from its k-point to the true top, and the gap of 1.7 eV is HSE06's by our DFT code. These values leave out spin–orbit coupling, which narrows the ground state's gap by 0.40 eV.", "As the Fermi level rises through the gap, the defect's charge goes from +1 to −1. (+1/−1) lies 1.29 eV above the valence-band top and 0.40 eV below the conduction-band bottom. It takes more than one electron at once (negative U), and there the charge 0 lies 0.40 eV higher by a hydrogen-like estimate.", "Counting from the valence-band top, the study from r²SCAN+rVV10's energies, in the same gap, has (+1/−1) at 1.26 eV.", "At a charge of +1, it has 4 Bi at 2.82 to 3.34 Å and 2 S at 3.38 to 3.42 Å, where S had 4 Bi at 2.63 to 3.29 Å and 2 S at 3.47 Å. At a charge of −1, it has 4 Bi at 2.89 to 3.18 Å and 3 S at 3.44 to 3.48 Å, where S had 4 Bi at 2.63 to 3.29 Å and 3 S at 3.47 to 3.53 Å.", "At a charge of −1 the extra electrons spread widely from each of the search's usual starting structures that settled in PBEsol, whose conduction band lies too low. So four distorted starting structures were relaxed again at a k-point where that band lies 0.36 eV higher. The lowest structure that kept those electrons localised was relaxed in r²SCAN+rVV10 at the usual k-point, and kept them there too."]}, "run_times": {"this_property": ["Our DFT code, r²SCAN single point, 2 runs (12 atoms): 6 s (40 k-points) and 11 s (135 k-points) on 4 vCPUs.", "Our DFT code, r²SCAN single point with band energies, 3 runs (12 atoms, 40 k-points): from 6 s (bands at 63 k-points) to 8 s (bands at 87 k-points) on 16 vCPUs (AMD EPYC), summing to 21 s.", "Our DFT code, r²SCAN single point with band energies, 2 runs (12 atoms): 9 s (81 k-points, bands at 4 k-points) and 11 s (40 k-points, bands at 26 k-points) on 4 vCPUs (AMD EPYC).", "Our DFT code, HSE06 single point with band energies (12 atoms, 81 k-points, bands at 8 k-points): 4.2 min on 16 vCPUs (AMD EPYC).", "Our DFT code, r²SCAN DFPT Γ-point phonons, permittivity and Born charges with their ground state (12 atoms, 60 k-points, further k-points of its own for the field's response): 75 s on 16 vCPUs (AMD EPYC).", "Our DFT code, r²SCAN DFPT Γ-point phonons with their ground state (12 atoms, 240 k-points): 70 s on 16 vCPUs (AMD EPYC).", "pydefect, finite-size charge corrections, 18 runs: 2 to 3 s each on 4 vCPUs, summing to 39 s.", "Its runs, timed or not, include those on the perfect crystal, and the semilocal search for the defect's structures."]}}